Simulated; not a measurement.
{"formula": "Y(SeO3)F", "space_group": "P2_1/c", "property": "Seebeck coefficient against doping and temperature", "of": {"carriers": "holes"}, "method": {"name": "Boltzmann equation at a constant relaxation time, on HSE06's bands with spin–orbit coupling, as our own script fitted them to its levels and r²SCAN's", "program": "The DFT code and BoltzTraP2 26.3.1", "known_error": "In our only tests with gaps over 1 eV in r²SCAN, on three oxides and TiCoSb, whose gaps reach 2.2 eV, it fell short of all 14 measured coefficients, typically by a third."}, "notes": ["BoltzTraP2 interpolated the bands from 201 k-points that symmetry leaves distinct, and misses further points near the edges by about 1 meV.", "Each mass is that of one parabolic band with as many holes and the same conductivity or Seebeck coefficient.", "The values without an axis are for grains of all orientations side by side. In so low a symmetry the axes are the conductivity's principal ones, which are found anew at each doping and temperature.", "While one sign of carrier conducts, the coefficient depends on how the relaxation time changes with energy, and not on its length. The second set of values has scattering in proportion to the density of states, which in doped crystals missed measurements by more, nearly always falling short, and sometimes had the wrong sign.", "Doping only moves the Fermi level in the static crystal's bands, which is crude at 10²¹ per cm³. Phonon drag and polarons are left out, and whether the crystal can be so doped or so heated isn't calculated.", "The remaining notes are on the crystal's structure and ground state.", "The gap in r²SCAN is typically 20 to 30% too narrow, by our tests."], "caution": "Some of these results are doubtful; see the notes after them.", "values": {"net_doping_per_cm3": [1e+18, 1e+19, 1e+20, 1e+21], "seebeck_coefficient_microvolt_per_K": {"300 K": [715, 516, 319, 131], "600 K": [776, 578, 380, 183], "900 K": [803, 604, 406, 206]}, "seebeck_coefficient_with_scattering_by_density_of_states_microvolt_per_K": {"300 K": [672, 473, 277, 95], "600 K": [754, 556, 358, 169], "900 K": [800, 601, 403, 209]}, "seebeck_coefficient_by_axis_microvolt_per_K": {"best conducting": {"300 K": [705, 507, 309, 120], "600 K": [768, 570, 372, 176], "900 K": [798, 599, 401, 202]}, "second": {"300 K": [729, 531, 334, 149], "600 K": [790, 592, 393, 195], "900 K": [812, 614, 415, 214]}, "third": {"300 K": [774, 575, 376, 172], "600 K": [804, 606, 407, 202], "900 K": [818, 619, 420, 218]}}, "conductivity_over_relaxation_time_1e18_per_ohm_m_s": {"300 K": [0.0096, 0.096, 0.95, 8.3], "600 K": [0.007, 0.07, 0.69, 6.3], "900 K": [0.0055, 0.055, 0.54, 5.0]}, "conductivity_over_relaxation_time_by_axis_1e18_per_ohm_m_s": {"best conducting": {"300 K": [0.022, 0.22, 2.2, 18], "600 K": [0.015, 0.15, 1.5, 13], "900 K": [0.011, 0.11, 1.1, 10]}, "second": {"300 K": [0.0038, 0.038, 0.38, 3.5], "600 K": [0.0031, 0.031, 0.31, 2.9], "900 K": [0.0026, 0.026, 0.26, 2.4]}, "third": {"300 K": [0.0028, 0.028, 0.29, 3.2], "600 K": [0.0029, 0.029, 0.29, 2.8], "900 K": [0.0025, 0.025, 0.25, 2.4]}}, "fermi_level_below_the_valence_band_top_eV": {"300 K": [-0.16, -0.1, -0.04, 0.04], "600 K": [-0.37, -0.25, -0.13, 0.0], "900 K": [-0.6, -0.42, -0.24, -0.05]}, "conductivity_mass_in_electron_masses": {"300 K": [2.9, 2.9, 3.0, 3.4], "600 K": [4.0, 4.0, 4.1, 4.5], "900 K": [5.1, 5.1, 5.2, 5.6]}, "seebeck_mass_in_electron_masses": {"300 K": [5.6, 5.6, 5.5, 5.0], "600 K": [4.5, 4.5, 4.4, 4.1], "900 K": [3.7, 3.7, 3.6, 3.4]}, "highest_power_factor_over_relaxation_time_1e10_W_per_m_K2_s": {"300 K": 15, "600 K": 21, "900 K": 21}, "doping_at_that_power_factor_per_cm3": {"300 K": 6e+20, "600 K": 9e+20, "900 K": 1e+21}, "seebeck_coefficient_at_that_power_factor_microvolt_per_K": {"300 K": 175, "600 K": 189, "900 K": 206}, "gap_of_these_bands_eV": 5.81}, "structure": {"cell": {"a": 6.589, "b": 6.911, "c": 7.193, "beta": 98.97}, "sites": [["Y", "4e", 0.1407, 0.1399, 0.324], ["Se", "4e", 0.3522, 0.6181, 0.2893], ["O", "4e", 0.1761, 0.032, 0.6495], ["O", "4e", 0.1781, 0.6957, 0.7804], ["O", "4e", 0.488, 0.1848, 0.3602], ["F", "4e", 0.166, 0.1167, 0.0241]], "relaxed_in": "r²SCAN", "starting_structure": "a calculated one from the Materials Project"}, "ground_state": {"method": "r²SCAN", "program": "dft", "energy_above_hull_meV_per_atom": 3, "magnetic_order": "none"}, "notes_on_the_results": {"notes": ["The bands are r²SCAN's, corrected by a fit to HSE06's own levels at 36 k-points. Near the edges the fit misses a point that is left out of it by about 1 meV, on average.", "The bands have a gap of 5.81 eV, against a gap of 4.81 eV in r²SCAN with spin–orbit coupling.", "Within 0.3 eV of their top, the valence bands have maxima at Γ (one valley) and at the zone-boundary point k = (0, 0.5, 0) (one valley, 0.04 eV lower). Here k is in the reciprocal axes of the conventional cell. Valleys with a barrier of under 15 meV between them count as one.", "The highest power factor is sought among the dopings of 10¹⁷ to 10²¹ per cm³ that give the coefficient the carriers' own sign, and leave the Fermi level within 0.5 eV of the gap. At 900 K it is still rising at one of those limits."]}, "run_times": {"this_property": ["r²SCAN+SOC single point with band energies, 6 runs (24 atoms, 36 k-points): from 18 s (bands at 6 k-points) to 52 s (bands at 61 k-points) on 16 vCPUs (AMD EPYC), summing to 3.8 min.", "Gaussian-process model of a hybrid's correction to the bands, 3 runs: 1 to 2 s each on 4 vCPUs (AMD EPYC), summing to 5 s.", "HSE06+SOC single point with band energies, 4 runs (24 atoms, 12 k-points, light settings): from 65 s (bands at 6 k-points) to 86 s (bands at 9 k-points) on 32 vCPUs (AMD EPYC), summing to 5.0 min.", "BoltzTraP2, band interpolation and Boltzmann transport (24 atoms, 13 bands, 201 irreducible k-points): 4 s on 4 vCPUs (AMD EPYC).", "BoltzTraP2, band interpolation and search for valleys (24 atoms, 13 bands, 201 irreducible k-points): 3 s on 4 vCPUs (AMD EPYC).", "Together these used 3.7 vCPU-hours."]}}